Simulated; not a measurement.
{"material": "amorphous Y₂O₃", "defect": "Cl in place of O", "method": "These results are calculated by density functional theory, in the hybrid HSE06 unless a key names another functional. The film is modelled by 6 periodic cells, with no surface, which were chosen from 12 for a low energy and a wide gap. First the learned potential PET-MAD-S 1.6 quenched them from the melt at about 600 K/ps, with springs to keep hot anions from pairing. r²SCAN then aged each by keeping whichever of over 100 local disturbances lowered it, and r²SCAN+rVV10 relaxed it to zero stress. Plain r²SCAN then relaxed its atoms once more. Each site is a random O atom of a cell. The film only relaxes about the defect, and isn't melted or annealed with it, so an impurity that was there during growth may be bonded otherwise. Our plane-wave PAW DFT code relaxed each charge at fixed volume and spin, first in r²SCAN (500 eV) from distorted starts and from the neighbouring charges' structures, and then in HSE06 (450 eV) from the best of those, at the k-point (¼, ¼, ¼), with Γ too for the band edges. Spin–orbit coupling and zero-point motion are left out. Charged cells have Kumagai and Oba's correction, and vertical levels that of Gake et al., both in our own code, with the film's dielectric constants from perturbation theory in r²SCAN, at Γ in one to three of its cells.", "known_error": "In our tests, mostly on vacancies, H and main-group guests in oxides and nitrides, a site's thermodynamic level in HSE06 moved by 0.05 eV in VASP at the same structures (root mean square), by 0.2 in a cell four times as large, and by 0.2 with 60% more starts, which moved a mean of six sites by 0.1. Most hardly moved, and a few by 1 eV or more. Those starts moved HSE06's vertical levels by 0.4 eV, and formation energies in both HSE06 and r²SCAN by 0.2, apart from two sites in Si₃N₄. Where we compared them, HSE06's gaps of such cells lay from about 1.5 eV under measured ones (SiO₂ and AlN) to about 1 over (Nb₂O₅), so whether a level near an edge is in a real film's gap isn't settled.", "check_against_measurements": "In HSE06, eleven vertical levels in amorphous oxides were 0.9 eV from measured absorption, photoemission and detrapping energies (root mean square), which misses our bar of 0.6, though an absorption also has the attraction that these leave out. The error in a change was 1.2 eV, against 2.1 for predicting none. HSE06's thermodynamic levels in two silicate glasses failed against redox potentials in melts: under 80% of pairs were in order, and changes were worse than predicting none. A melt compensates each charge and these cells don't, and the errors follow the defect's charge, by about 1 eV for each unit.", "definitions": "A level is the Fermi level at which two relaxed charges are equal in energy, whatever barrier lies between them. A vertical level keeps the atoms of its first charge, and has no attraction between electron and hole. Each method's edges are its own highest filled and lowest empty levels of the same cell with nothing added. They can be tail states, and they and the film's own traps can lie on the miscoordinated atoms that a fast quench leaves. U is the level at which a charge gains an electron less that at which it loses one. It is given only at sites where every carrier is on or beside the defect, so its mean needn't be the difference of the mean levels. A carrier counts as spread if under about half of it lies in a sphere of 15 atoms' volume. So small a cell can't hold a shallow, hydrogen-like state. A state with no unpaired electron is spin-restricted. Each method has its own state of each charge, which is the lowest that it found, except that one with a spread carrier has to be 0.7 eV lower to count, and one with a carrier trapped elsewhere 0.5 eV. Charges that weren't tried can be lower, as the film itself can trap further carriers. A bond is any contact within 0.45 Å of the covalent radii's sum that no third atom bridges at over 80°. Formation energies have the Fermi level at the method's own valence edge, and exchange atoms with Cl₂ molecules and O₂ molecules. They leave out what the glass itself gained, where undoing the defect shows a gain. An atom's spin or share is that in its Voronoi cell.", "charges_tried": ["+1", "0", "−1"], "site": "4 of 6", "place_angstrom": [6.28, 10.77, 0.53], "bonds_of_the_O_that_was_there_in_r2scan": "Y at 2.27, Y at 2.29, Y at 2.32, Y at 2.34 Å", "the_host_cells_atoms_by_number_of_bonds_in_r2scan": {"O": {"3": 7, "4": 48, "5": 8}, "Y": {"5": 6, "6": 29, "7": 7}}, "structure_before_relaxing_made_from_the_r2scan_host": {"lattice_angstrom": [[11.594, -0.158, -0.03], [-0.158, 11.712, -0.091], [-0.03, -0.091, 11.628]], "positions_angstrom": {"O1": [4.39, 6.68, 3.9], "O2": [10.88, 5.79, 2.07], "O3": [1.93, 5.05, 7.48], "O4": [9.68, 0.1, 11.37], "O5": [0.72, 8.98, 9.62], "O6": [5.37, 1.79, 9.56], "O7": [0.29, 10.9, 3.52], "O8": [0.18, 8.76, 1.19], "O9": [7.73, 2.77, 11.01], "O10": [10.01, 2.57, 5.03], "O11": [1.14, 5.57, 4.32], "O12": [6.66, 1.87, 1.87], "O13": [0.48, 2.6, 2.66], "O14": [7.68, 0.02, 6.76], "O15": [8.54, 6.79, 9.41], "O16": [3.58, 3.66, 2.06], "O17": [2.38, 5.71, 10.26], "O18": [1.54, 11.53, 9.18], "O19": [6.56, 8.72, 9.88], "O20": [8.72, 8.84, 0.97], "O21": [1.76, 1.7, 5.58], "O22": [1.97, 10.77, 6.44], "O23": [4.76, 10.24, 6.23], "O24": [10.82, 11.15, 5.95], "O25": [9.21, 3.2, 2.23], "O26": [9.63, 9.56, 9.36], "O27": [0.84, 0.33, 0.73], "O28": [6.23, 0.5, 4.26], "O29": [7.48, 0.05, 9.66], "O30": [5.68, 4.64, 11.5], "O31": [7.42, 6.74, 3.65], "O32": [5.56, 7.8, 0.81], "O33": [5.82, 6.02, 9.13], "O34": [4.19, 10.88, 9.27], "O35": [10.77, 8.25, 3.87], "O36": [3.43, 8.11, 9.63], "O37": [5.31, 9.52, 3.33], "O38": [3.22, 0.29, 3.03], "O39": [2.27, 8.83, 3.68], "O40": [8.28, 9.53, 3.79], "O41": [7.39, 3.72, 4.83], "O42": [11.19, 6.35, 10.61], "O43": [7.76, 6.03, 6.47], "O44": [10.81, 8.04, 6.69], "O45": [4.17, 4.03, 8.59], "O46": [10.67, 3.0, 10.52], "O47": [2.32, 2.97, 11.19], "O48": [10.62, 0.36, 8.65], "O49": [9.75, 0.49, 2.88], "O50": [7.94, 8.93, 6.53], "O51": [10.19, 5.5, 5.2], "O52": [8.29, 3.45, 8.44], "O53": [8.42, 5.64, 0.22], "O54": [2.51, 6.45, 1.53], "O55": [10.79, 5.18, 8.13], "O56": [5.07, 7.06, 6.66], "O57": [4.27, 4.22, 5.29], "O58": [1.73, 2.42, 8.47], "O59": [4.15, 0.89, 0.37], "O60": [2.11, 7.94, 6.68], "O61": [3.02, 9.3, 0.65], "O62": [4.23, 1.31, 7.05], "Y63": [3.68, 6.21, 8.37], "Y64": [5.33, 0.02, 2.38], "Y65": [9.11, 1.6, 9.6], "Y66": [3.55, 0.23, 5.35], "Y67": [3.92, 8.02, 2.21], "Y68": [0.77, 7.26, 2.89], "Y69": [1.0, 4.16, 9.49], "Y70": [9.22, 10.59, 7.34], "Y71": [4.72, 9.48, 10.86], "Y72": [3.13, 3.23, 6.86], "Y73": [3.54, 4.79, 0.21], "Y74": [6.14, 3.82, 9.36], "Y75": [6.92, 7.51, 7.88], "Y76": [3.85, 8.34, 5.41], "Y77": [7.03, 8.42, 2.4], "Y78": [6.1, 5.54, 5.08], "Y79": [0.47, 6.19, 6.41], "Y80": [2.49, 9.68, 8.36], "Y81": [11.37, 10.82, 10.29], "Y82": [10.52, 1.73, 1.11], "Y83": [9.99, 10.01, 2.58], "Y84": [6.73, 6.69, 10.93], "Y85": [9.45, 4.77, 9.9], "Y86": [1.67, 7.62, 11.09], "Y87": [0.85, 0.73, 7.45], "Y88": [3.23, 1.34, 9.87], "Y89": [10.04, 7.06, 0.66], "Y90": [11.47, 1.03, 4.34], "Y91": [8.06, 10.09, 10.83], "Y92": [10.78, 4.19, 3.5], "Y93": [8.01, 1.88, 3.8], "Y94": [0.48, 9.55, 5.36], "Y95": [1.67, 10.49, 1.93], "Y96": [2.44, 1.93, 1.51], "Y97": [6.29, 1.05, 11.37], "Y98": [8.94, 4.13, 6.38], "Y99": [6.71, 10.37, 5.14], "Y100": [7.39, 3.91, 1.21], "Y101": [3.11, 4.91, 3.69], "Y102": [10.52, 7.62, 8.84], "Y103": [9.03, 7.47, 5.1], "Y104": [5.82, 0.15, 8.03], "Cl105": [6.28, 10.77, 0.53]}}, "gap_in_hse06_ev": 5.15, "gap_in_r2scan_ev": 4.18, "levels": [{"charges": "+1/0", "above_valence_edge_in_hse06_ev": 4.39, "below_conduction_edge_in_hse06_ev": 0.76, "above_valence_edge_in_r2scan_ev": 3.49, "notes_on_hse06": ["Here a carrier lies mainly on the film's atoms beyond the defect's first neighbours at charge 0, in a trap that the film has anyway or that the defect made."]}, {"charges": "0/−1", "above_valence_edge_in_hse06_ev": 4.58, "below_conduction_edge_in_hse06_ev": 0.57, "above_valence_edge_in_r2scan_ev": 3.83, "notes_on_hse06": ["Here a carrier lies mainly on the film's atoms beyond the defect's first neighbours at charge 0 and −1, in a trap that the film has anyway or that the defect made."]}], "gained_by_the_glass_itself_in_r2scan_ev": 0.04, "states_in_hse06": [{"charge": "+1", "unpaired_electrons": 0, "lowest_of_the_charges_tried_at_fermi_levels": "below 4.39 eV", "formation_energy_in_hse06_ev": -2.05, "formation_energy_in_r2scan_ev": -1.44, "correction_included_in_hse06_ev": 0.13, "bonds_of_the_added_Cl": "Y at 2.74, Y at 2.84, Y at 3.00 Å", "other_minima": [{"uncorrected_energy_over_this_in_hse06_ev": 0.36, "unpaired_electrons": 0}], "unpaired_electrons_tried_in_either_method": [0], "starts": {"HSE06": 2, "r²SCAN": 9}, "largest_force_ev_per_angstrom": 0.019, "relaxed_positions_of_atoms_that_moved_over_0.15_angstrom": {"O1": [4.24, 6.49, 4.09], "O2": [10.72, 5.81, 2.14], "O4": [9.71, 0.04, 11.51], "O6": [5.46, 2.09, 9.4], "O7": [0.11, 10.95, 3.43], "O8": [0.28, 8.6, 1.17], "O9": [8.29, 2.66, 11.6], "O10": [9.98, 2.66, 5.33], "O12": [6.45, 2.59, 2.15], "O13": [-0.09, 2.45, 2.52], "O14": [7.65, 0.27, 6.32], "O16": [3.1, 3.5, 1.97], "O17": [2.5, 5.67, 10.15], "O21": [1.59, 1.66, 5.57], "O25": [8.87, 3.31, 2.92], "O27": [1.14, 0.03, 0.51], "O28": [5.74, 0.6, 4.27], "O29": [7.77, -0.07, 9.19], "O30": [5.68, 4.46, 11.79], "O31": [7.17, 6.12, 3.36], "O33": [5.76, 5.76, 9.05], "O37": [5.37, 8.97, 3.6], "O38": [2.88, 0.48, 2.99], "O40": [8.18, 9.19, 3.88], "O41": [7.13, 3.54, 5.94], "O45": [4.64, 4.59, 6.96], "O46": [10.8, 3.13, 10.2], "O47": [2.11, 3.01, 11.01], "O49": [9.24, 0.4, 3.29], "O50": [7.97, 9.07, 6.66], "O52": [8.35, 3.49, 8.66], "O53": [8.37, 5.79, 0.3], "O54": [2.54, 6.3, 1.59], "O56": [5.18, 7.26, 6.67], "O57": [4.02, 3.27, 4.51], "O58": [1.97, 2.42, 8.38], "O59": [4.13, 1.58, 0.36], "O60": [2.3, 7.79, 6.84], "Y63": [3.67, 6.29, 8.16], "Y64": [4.57, 1.89, 2.8], "Y65": [9.24, 1.64, 9.81], "Y70": [9.05, 10.86, 7.4], "Y72": [3.03, 3.17, 6.55], "Y73": [3.47, 4.66, 0.18], "Y74": [6.19, 3.74, 8.15], "Y77": [7.03, 8.07, 2.45], "Y78": [5.95, 5.5, 5.33], "Y82": [9.53, 1.7, 1.53], "Y83": [9.78, 10.01, 2.69], "Y84": [6.6, 6.49, 10.86], "Y85": [9.46, 4.8, 10.08], "Y90": [11.29, 1.02, 4.43], "Y92": [10.7, 4.22, 3.63], "Y93": [7.75, 1.9, 4.59], "Y96": [1.73, 1.97, 1.23], "Y97": [6.09, 2.22, 11.56], "Y98": [9.15, 4.31, 6.66], "Y99": [6.58, 10.43, 4.89], "Y100": [7.46, 4.5, 1.84], "Y101": [2.97, 4.86, 3.56], "Y103": [9.12, 7.58, 5.29], "Cl105": [6.3, 11.22, 0.85]}}, {"charge": "0", "unpaired_electrons": 1, "carriers": "some trapped elsewhere in the film", "lowest_of_the_charges_tried_at_fermi_levels": "above 4.39 eV and below 4.58 eV", "formation_energy_in_hse06_ev": 2.34, "formation_energy_in_r2scan_ev": 2.06, "bonds_of_the_added_Cl": "Y at 2.75, Y at 2.78, Y at 3.30, Y at 3.37 Å", "atoms_with_most_spin": [{"atom": "Y100", "spin": 0.25, "from_the_added_atom_angstrom": 5.4, "bonds": "O at 2.13, O at 2.24, O at 2.31, O at 2.32, O at 2.43, O at 2.96 Å"}, {"atom": "Y78", "spin": 0.14, "from_the_added_atom_angstrom": 7.0, "bonds": "O at 2.25, O at 2.30, O at 2.32, O at 2.36, O at 2.37, O at 2.40 Å"}, {"atom": "Y101", "spin": 0.13, "from_the_added_atom_angstrom": 6.8, "bonds": "O at 2.10, O at 2.18, O at 2.18, O at 2.18, O at 2.62 Å"}], "other_minima": [{"uncorrected_energy_over_this_in_hse06_ev": 0.54, "unpaired_electrons": 1}], "unpaired_electrons_tried_in_either_method": [1], "starts": {"HSE06": 3, "r²SCAN": 16}, "largest_force_ev_per_angstrom": 0.01, "relaxed_positions_of_atoms_that_moved_over_0.15_angstrom": {"O1": [4.2, 6.54, 4.15], "O4": [9.63, 0.1, 11.52], "O6": [5.44, 2.12, 9.29], "O7": [0.13, 10.99, 3.41], "O8": [0.33, 8.54, 1.15], "O9": [8.38, 2.83, 11.44], "O10": [9.94, 2.67, 5.36], "O12": [6.72, 2.34, 1.92], "O13": [-0.25, 2.42, 2.49], "O14": [7.63, 0.31, 6.33], "O16": [3.01, 3.42, 1.99], "O17": [2.53, 5.64, 10.18], "O21": [1.46, 1.68, 5.59], "O23": [4.82, 10.4, 6.15], "O25": [8.78, 3.45, 2.99], "O27": [1.12, -0.01, 0.49], "O28": [5.76, 0.67, 4.21], "O29": [7.75, -0.08, 9.18], "O30": [5.67, 4.46, 11.77], "O31": [7.38, 6.35, 3.48], "O33": [5.74, 5.74, 8.99], "O37": [5.38, 8.99, 3.58], "O38": [2.94, 0.47, 2.85], "O40": [8.21, 9.28, 3.84], "O41": [7.13, 3.61, 5.94], "O43": [7.83, 6.2, 6.49], "O45": [4.6, 4.63, 6.78], "O46": [10.79, 3.13, 10.06], "O47": [2.03, 2.97, 11.04], "O49": [9.16, 0.41, 3.34], "O50": [7.95, 9.08, 6.62], "O52": [8.31, 3.51, 8.64], "O53": [8.28, 5.86, 0.45], "O54": [2.57, 6.26, 1.59], "O55": [10.82, 5.32, 8.02], "O56": [5.2, 7.34, 6.69], "O57": [3.76, 2.83, 4.52], "O58": [1.92, 2.42, 8.39], "O59": [4.24, 1.71, 0.27], "O60": [2.3, 7.82, 6.81], "O61": [3.08, 9.13, 0.68], "Y63": [3.68, 6.3, 8.12], "Y64": [4.67, 1.85, 2.61], "Y65": [9.26, 1.62, 9.76], "Y66": [3.57, 0.43, 5.2], "Y67": [3.96, 7.84, 2.26], "Y70": [9.02, 10.83, 7.39], "Y72": [2.95, 3.17, 6.58], "Y73": [3.45, 4.57, 0.21], "Y74": [6.17, 3.76, 8.02], "Y77": [7.08, 8.18, 2.38], "Y78": [6.02, 5.63, 5.28], "Y82": [9.2, 1.76, 1.58], "Y83": [9.81, 10.07, 2.67], "Y84": [6.58, 6.46, 10.85], "Y85": [9.37, 4.71, 10.2], "Y90": [11.19, 1.03, 4.44], "Y93": [7.73, 1.95, 4.65], "Y94": [0.42, 9.66, 5.27], "Y96": [1.59, 1.95, 1.28], "Y97": [6.18, 2.33, 11.38], "Y98": [9.18, 4.36, 6.69], "Y99": [6.58, 10.49, 4.83], "Y100": [7.28, 4.58, 1.99], "Y101": [3.12, 4.72, 3.63], "Y103": [9.1, 7.57, 5.19], "Cl105": [6.25, 11.07, 0.88]}}, {"charge": "−1", "unpaired_electrons": 0, "carriers": "some trapped elsewhere in the film", "lowest_of_the_charges_tried_at_fermi_levels": "above 4.58 eV", "formation_energy_in_hse06_ev": 6.92, "formation_energy_in_r2scan_ev": 5.89, "correction_included_in_hse06_ev": 0.07, "bonds_of_the_added_Cl": "Y at 2.75, Y at 2.77, Y at 3.33, Y at 3.36 Å", "trapped_pairs": [{"what": "a pair of electrons", "mainly_on": [{"atom": "Y100", "share": 0.21, "from_the_added_atom_angstrom": 5.4, "bonds": "O at 2.15, O at 2.27, O at 2.35, O at 2.38, O at 2.46 Å"}, {"atom": "Y101", "share": 0.15, "from_the_added_atom_angstrom": 6.8, "bonds": "O at 2.09, O at 2.16, O at 2.21, O at 2.24, O at 2.76 Å"}, {"atom": "Y78", "share": 0.11, "from_the_added_atom_angstrom": 6.9, "bonds": "O at 2.27, O at 2.31, O at 2.33, O at 2.37, O at 2.40, O at 2.43 Å"}]}], "other_minima": [{"uncorrected_energy_over_this_in_hse06_ev": 0.22, "unpaired_electrons": 2}], "unpaired_electrons_tried_in_either_method": [0, 2], "starts": {"HSE06": 3, "r²SCAN": 25}, "largest_force_ev_per_angstrom": 0.031, "relaxed_positions_of_atoms_that_moved_over_0.15_angstrom": {"O1": [4.1, 6.59, 4.24], "O4": [9.6, 0.11, 11.53], "O6": [5.42, 2.11, 9.25], "O7": [0.13, 11.01, 3.42], "O8": [0.32, 8.55, 1.15], "O9": [8.4, 2.86, 11.42], "O10": [9.9, 2.68, 5.37], "O12": [6.76, 2.29, 1.84], "O13": [-0.32, 2.42, 2.5], "O14": [7.6, 0.32, 6.33], "O16": [2.88, 3.4, 2.02], "O17": [2.57, 5.6, 10.2], "O21": [1.4, 1.69, 5.61], "O23": [4.81, 10.44, 6.12], "O25": [8.72, 3.47, 3.02], "O27": [1.1, -0.04, 0.5], "O28": [5.76, 0.69, 4.19], "O29": [7.73, -0.06, 9.18], "O30": [5.7, 4.45, 11.65], "O31": [7.43, 6.42, 3.51], "O33": [5.74, 5.77, 8.95], "O37": [5.38, 8.98, 3.57], "O38": [2.95, 0.47, 2.82], "O40": [8.2, 9.31, 3.82], "O41": [7.12, 3.62, 5.97], "O43": [7.81, 6.21, 6.48], "O45": [4.57, 4.63, 6.76], "O46": [10.78, 3.13, 10.04], "O47": [1.99, 2.94, 11.05], "O49": [9.13, 0.41, 3.36], "O50": [7.94, 9.09, 6.59], "O52": [8.29, 3.52, 8.65], "O53": [8.26, 5.9, 0.47], "O54": [2.51, 6.29, 1.53], "O55": [10.82, 5.33, 8.02], "O56": [5.18, 7.38, 6.7], "O57": [3.7, 2.76, 4.54], "O58": [1.9, 2.42, 8.41], "O59": [4.26, 1.82, 0.25], "O60": [2.29, 7.82, 6.84], "O61": [3.09, 9.1, 0.7], "Y63": [3.67, 6.31, 8.11], "Y64": [4.68, 1.9, 2.57], "Y65": [9.27, 1.62, 9.76], "Y66": [3.55, 0.45, 5.16], "Y67": [3.98, 7.76, 2.27], "Y70": [9.0, 10.83, 7.38], "Y72": [2.92, 3.16, 6.59], "Y73": [3.46, 4.51, 0.26], "Y74": [6.16, 3.79, 8.01], "Y76": [3.86, 8.49, 5.38], "Y77": [7.09, 8.19, 2.35], "Y78": [5.99, 5.65, 5.24], "Y82": [9.11, 1.77, 1.59], "Y83": [9.81, 10.08, 2.65], "Y84": [6.57, 6.46, 10.83], "Y85": [9.36, 4.71, 10.22], "Y90": [11.14, 1.03, 4.45], "Y93": [7.69, 1.98, 4.67], "Y94": [0.4, 9.66, 5.26], "Y96": [1.51, 1.93, 1.3], "Y97": [6.2, 2.35, 11.32], "Y98": [9.17, 4.38, 6.7], "Y99": [6.57, 10.51, 4.8], "Y100": [7.2, 4.6, 2.0], "Y101": [3.17, 4.67, 3.66], "Cl105": [6.22, 11.05, 0.88]}}]}